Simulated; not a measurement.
{"formula": "Cr2RuPt9", "space_group": "P4/mmm", "property": "Mössbauer parameters", "of": {"nucleus": "99Ru"}, "method": {"name": "r²SCAN", "program": "dft", "known_error": "In our tests its isomer shifts missed 11 measured ones by 0.06 mm/s on average, of a range of 1.9."}, "notes": ["The parameters are for atoms at rest. Velocities are for the γ ray of 89.4 keV.", "The hyperfine field rests on the calculated magnetic order, leaves out its orbital and dipolar parts, which can be as large, and isn't given as a value. In our tests on two oxides, with parallel spins, it was 0.9 and 2.9 times the measured one.", "The isomer shift is against Ru metal, from the density at the nucleus by a straight line that is fitted to the measured shifts of 11 sites. Four of those are complex ions, which we calculated in salts of our own choice. We haven't compared this nucleus's calculated couplings with measured ones.", "Spin–orbit coupling is left out, which can move the gradients at and beside Pt. In our tests it moved some heavy elements' by next to nothing, and Bi's in Bi₂Se₃ by over half.", "The remaining notes are on the crystal's structure and ground state.", "r²SCAN puts the magnetic metals Cr, Fe and Co too low in energy beside many of their compounds, so one that has been made can seem unstable, most of all where that element is among its competing phases.", "The magnetic orders were compared without spin–orbit coupling, which is strong on Ru, and can change which is lowest.", "r²SCAN can give a metal moments that are too large, or that the real one lacks, and can choose the wrong order."], "caution": "Some of these results are doubtful; see the notes after them.", "values": {"sites": {"Ru": {"isomer_shift_mm_per_s": -0.44, "quadrupole_coupling_mm_per_s": null, "contact_hyperfine_field_T": null}}}, "structure": {"cell": {"a": 3.907, "c": 11.742}, "sites": [["Cr", "2g", 0, 0, 0.3357], ["Ru", "1a", 0, 0, 0], ["Pt", "1c", 0.5, 0.5, 0], ["Pt", "2e", 0, 0.5, 0.5], ["Pt", "2h", 0.5, 0.5, 0.3335], ["Pt", "4i", 0, 0.5, 0.1679]], "relaxed_in": "r²SCAN", "starting_structure": "a calculated one from the Alexandria database"}, "ground_state": {"method": "r²SCAN", "program": "dft", "energy_above_hull_meV_per_atom": 35, "magnetic_order": "ferrimagnetic"}, "notes_on_the_results": {"notes": ["At Ru the quadrupole coupling comes out as 0.02 mm/s in size. That isn't given as a value, since a coarser mesh of k-points changes it by 0.05 mm/s.", "At Ru the calculation gives a contact hyperfine field of +38.9 T, counted as positive along the crystal's net spin moment."]}, "run_times": {"this_property": ["r²SCAN single point with electric field gradients, 2 runs (12 atoms, spin-polarised): 39 s (486 k-points) and 63 s (1,024 k-points) on 16 vCPUs (Intel Xeon)."]}}